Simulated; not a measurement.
{"formula": "BaMgBiF", "space_group": "P4/nmm", "property": "point defect", "of": {"defect": "Ba on Mg's site"}, "method": {"name": "r²SCAN+rVV10 supercell at one k-point, searched from several starting structures in PBEsol, corrected for its size, and set against HSE06's band edges", "program": "VASP 6.6.1, with our DFT code for the band edges and the permittivity, and pydefect 0.10.1 for the correction"}, "notes": ["Charges from +2 to −2 were calculated, in a supercell of 48 atoms whose images lie 10.4 Å apart. There, at one mean-value k-point, away from Γ, VASP relaxed 15 defect structures with PBEsol, and then, with r²SCAN+rVV10, the best at each charge that the defect held. A relaxation stops, often at its first step in the second functional, once it is predicted to gain under 4 meV more in the first or 8 meV in the second, and that gain is counted. One that runs out of steps may have up to 50 meV left. The size correction (after Kumagai and Oba) uses a static permittivity of 14.4 to 15.7 by axis.", "F₂ is taken as no richer than at 1000 K and 1 bar, and all else is at 0 K.", "The remaining notes are on the crystal's structure and ground state.", "Without spin–orbit coupling, the gap in r²SCAN+rVV10 of a compound of Pb, Bi or Po can be far wider than the real one, as it is in PbTe and Bi₂Te₃.", "With spin–orbit coupling a gap in r²SCAN+rVV10 is usually too narrow, so it needn't be nearer the real one than the gap without."], "caution": "Some of these results are doubtful; see the notes after them.", "structure": {"origin_choice": 2, "cell": {"a": 4.656, "c": 9.748}, "sites": [["Ba", "2c", 0.25, 0.25, 0.3655], ["Mg", "2a", 0.75, 0.25, 0], ["Bi", "2c", 0.25, 0.25, 0.8156], ["F", "2b", 0.75, 0.25, 0.5]], "relaxed_in": "r²SCAN+rVV10", "starting_structure": "a calculated one, made by putting other elements into a structure from the Materials Project or the Crystallography Open Database and relaxing it with the learned potential PET-OMat"}, "values": {"host_band_gap_eV": 1.5, "stable_charges": [0], "transition_levels": [], "formation_energy_with_fermi_level_at_valence_band_top_eV": {"0": 2.3, "-1": 4.1, "-2": 6.26}, "formation_energy_with_fermi_level_in_mid_gap_eV": 2.3, "growth_for_these_energies": {"favours_the_defect": "most", "chemical_potentials_from_elements_at_0_K_eV": {"Ba": -0.89, "Mg": 0.0}, "in_equilibrium_with": ["solid BaF₂ from the Materials Project", "solid Ba₅Bi₃F from Alexandria"]}, "opposite_growth": {"chemical_potentials_from_elements_at_0_K_eV": {"Ba": -1.4, "Mg": 0.0}, "in_equilibrium_with": ["solid BaMg₂Bi₂ from the Materials Project", "solid MgF₂ from the Materials Project"], "adds_to_formation_energy_eV": 0.51}}, "ground_state": {"method": "r²SCAN+rVV10", "program": "our DFT code", "energy_above_hull_meV_per_atom": 0, "magnetic_order": "none"}, "notes_on_the_results": {"notes": ["Aligned by the mean electrostatic potential, HSE06's valence-band top lies 0.17 eV below r²SCAN+rVV10's, and its conduction-band bottom 0.04 eV above r²SCAN+rVV10's, whose gap is 1.29 eV with the supercell's settings. These values leave out spin–orbit coupling, which narrows the ground state's gap by 0.56 eV. Unless it is said below, a deep level stays put while those edges move, so its depth changes by that edge's shift.", "The defect is neutral at every Fermi level, with no level in the gap. No negative state was found to be stable in the gap (though the crossing (0/−1) lies only 0.30 eV inside the conduction band).", "At a charge of 0, it has 4 Bi at 3.18 to 3.22 Å and 4 Mg at 3.42 Å, where Mg had 4 Bi at 2.94 Å and 4 Mg at 3.29 Å.", "At a charge of −1 and −2, where it isn't stable, the last carriers may be the band's own, which only so small a cell holds near the defect. An electron that might trap itself beside it wasn't sought. Only the nearest neighbours are listed, so longer bonds may be left out."], "on_the_method": {"known_error": "This sort of defect wasn't checked systematically, but donors' levels deeper than 0.1 eV were 0.4 eV from measured ones on average, and anion vacancies' 0.6 eV; formation energies were 0.5 eV off for Schottky and Frenkel pairs, nearly all in halides, and a like calculation of neutral oxygen vacancies was 0.8 eV off."}}, "run_times": {"this_property": ["Our DFT code, r²SCAN single point, 2 runs (8 atoms): 9 s (75 k-points) and 16 s (192 k-points) on 4 vCPUs (AMD EPYC).", "Our DFT code, r²SCAN single point with band energies, 2 runs (8 atoms, 75 k-points): 7 s (bands at 3 k-points) and 25 s (bands at 58 k-points) on 4 vCPUs (AMD EPYC).", "Our DFT code, HSE06 single point (8 atoms, 64 k-points): 24 s on 16 vCPUs (AMD EPYC).", "Our DFT code, r²SCAN single point with band energies (8 atoms, 147 k-points, bands at 4 k-points): 11 s on 4 vCPUs (AMD EPYC).", "Our DFT code, r²SCAN DFPT Γ-point phonons, permittivity and Born charges with their ground state (8 atoms, 100 k-points, 500-point k-mesh for the density and further k-points of its own for the field's response): 59 s on 16 vCPUs (AMD EPYC).", "pydefect, finite-size charge corrections, 17 runs: 2 to 4 s each on 4 vCPUs, summing to 39 s.", "Its runs, timed or not, include those on the perfect crystal, and any on an element, but not those behind its hull of competing phases."]}}